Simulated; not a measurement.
{"material": "amorphous Ga₂Zr₂O₇ on 4H-SiC", "family": "amorphous insulators on GaN and silicon carbide", "design": {"channel": "4H-SiC", "host": "Zr", "guest": "Ga", "share": 0.5, "nitrogen": 0}, "what": "one periodic stack of amorphous Ga₂Zr₂O₇ and 4H-SiC(0001), with two interfaces", "formula": "Ga18Zr18C120H24O75Si120", "method": "Quenched from the melt with the learned potential PET-MAD, and partly relaxed in r²SCAN with the channel's inner planes held. The barriers use this stack's line-up, HSE06 edges for the channel, and dielectric-dependent PBE0 edges for the vibrating glass. The channel is two mirrored halves, whose backs are capped with hydrogen and face each other across a gap.", "check_against_measurements": {"summary": "Barriers for holes were compared with 18 photoemission values from three groups, mostly of simple oxides on GaN. A change of insulator within one group's values was 0.63 eV off, against 1.03 eV for predicting no change, but among the metal oxides alone it was hardly better than predicting no change. Barriers for electrons failed the same check (1.6 eV off, no better than no change), and oxynitrides, the interface's own dipole and the other properties are unchecked.", "properties": {"barrier for holes": {"bar": "missed, with an error in a change of 0.63 eV, where 0.5 was allowed and predicting no change gives 1.03", "least_change_taken_as_resolved": "0.65 eV"}}, "failed": {"barrier for electrons": "an error in a change of 1.63 eV, against a bar of 0.50 and 1.60 for predicting no change"}}, "known_limit": "Against 12 measured cases on GaN and SiC, ten of this method's conduction edges were within about 0.8 eV, as often high as low. MgO's was about 3 eV too low, and that of an oxide of Al and Ti 1.5 eV too high. So a change in the barrier for electrons between insulators was no better than predicting none.", "caveats": ["By our own rule, a cell is partly crystallised if its cations' strongest Bragg peak is over half a perfect crystal's. Glassy ones have 0.15 to 0.4 of it, and some lie between.", "The hybrid's gaps of these glasses can miss those of real films by about 2 eV either way. Silica's is 9.9 eV against a measured 8.9 (Afanas'ev and Stesmans, 2000), and MgO's barriers on GaN are 2.3 eV for holes and 0.1 for electrons, against a measured 1.2 and 2.8 (Supardan and colleagues, 2019)."], "quench_ps": 13.8, "partly_crystallised": false, "strongest_bragg_peak_of_the_cations": 0.303, "barriers_ev": {"electrons": 0.27, "holes": 2.24}, "r2scan_gap_at_one_k_point_ev": 2.709, "largest_force_left_ev_angstrom": 0.066, "structure_from_learned_potential": {"lattice_angstrom": [[9.228, 5.328, 0.0], [-9.228, 5.328, 0.0], [0.0, 0.0, 43.367]], "sites_fractional": [["Si", 0.9988, 0.5007, 0.6313], ["Si", 0.1603, 0.8317, 0.6311], ["Si", 0.9972, 0.0032, 0.6324], ["Si", 0.166, 0.3361, 0.632], ["Si", 0.3329, 0.6666, 0.633], ["Si", 0.3274, 0.1657, 0.6328], ["Si", 0.4984, 0.502, 0.6328], ["Si", 0.6646, 0.8348, 0.6316], ["Si", 0.4953, 0.9998, 0.6319], ["Si", 0.6611, 0.3315, 0.6321], ["Si", 0.8299, 0.6653, 0.6315], ["Si", 0.8245, 0.1648, 0.6313], ["C", 0.1659, 0.6672, 0.6175], ["C", 0.3287, 0.9999, 0.618], ["C", 0.1643, 0.1685, 0.6176], ["C", 0.3326, 0.5009, 0.6176], ["C", 0.4978, 0.8343, 0.6177], ["C", 0.495, 0.3336, 0.6181], ["C", 0.6642, 0.6668, 0.6178], ["C", 0.8305, 0.0007, 0.6173], ["C", 0.6603, 0.166, 0.6167], ["C", 0.8306, 0.4989, 0.6176], ["C", 0.9953, 0.8341, 0.6175], ["C", 0.9968, 0.3323, 0.6182], ["Si", 0.1669, 0.6668, 0.574], ["Si", 0.3327, 0.0003, 0.5741], ["Si", 0.1665, 0.1672, 0.5741], ["Si", 0.3334, 0.5001, 0.5741], ["Si", 0.4996, 0.8335, 0.5741], ["Si", 0.4987, 0.3333, 0.5743], ["Si", 0.666, 0.6665, 0.574], ["Si", 0.8329, 0.0, 0.5739], ["Si", 0.6653, 0.1664, 0.5737], ["Si", 0.8328, 0.4997, 0.574], ["Si", 0.999, 0.8336, 0.574], ["Si", 0.9995, 0.3331, 0.5741], ["C", 0.1667, 0.5, 0.5595], ["C", 0.3333, 0.8333, 0.5595], ["C", 0.1667, 1.0, 0.5595], ["C", 0.3333, 0.3333, 0.5595], ["C", 0.5, 0.6667, 0.5595], ["C", 0.5, 0.1667, 0.5595], ["C", 0.6667, 0.5, 0.5595], ["C", 0.8333, 0.8333, 0.5595], ["C", 0.6667, 1.0, 0.5595], ["C", 0.8333, 0.3333, 0.5595], ["C", 0.0, 0.6667, 0.5595], ["C", 0.0, 0.1667, 0.5595], ["Si", 0.1667, 0.5, 0.5158], ["Si", 0.3333, 0.8333, 0.5158], ["Si", 0.1667, 1.0, 0.5158], ["Si", 0.3333, 0.3333, 0.5158], ["Si", 0.5, 0.6667, 0.5158], ["Si", 0.5, 0.1667, 0.5158], ["Si", 0.6667, 0.5, 0.5158], ["Si", 0.8333, 0.8333, 0.5158], ["Si", 0.6667, 1.0, 0.5158], ["Si", 0.8333, 0.3333, 0.5158], ["Si", 0.0, 0.6667, 0.5158], ["Si", 0.0, 0.1667, 0.5158], ["C", 0.1667, 0.6667, 0.5013], ["C", 0.3333, 0.0, 0.5013], ["C", 0.1667, 0.1667, 0.5013], ["C", 0.3333, 0.5, 0.5013], ["C", 0.5, 0.8333, 0.5013], ["C", 0.5, 0.3333, 0.5013], ["C", 0.6667, 0.6667, 0.5013], ["C", 0.8333, 0.0, 0.5013], ["C", 0.6667, 0.1667, 0.5013], ["C", 0.8333, 0.5, 0.5013], ["C", 0.0, 0.8333, 0.5013], ["C", 0.0, 0.3333, 0.5013], ["Si", 0.1667, 0.6667, 0.4577], ["Si", 0.3333, 0.0, 0.4577], ["Si", 0.1667, 0.1667, 0.4577], ["Si", 0.3333, 0.5, 0.4577], ["Si", 0.5, 0.8333, 0.4577], ["Si", 0.5, 0.3333, 0.4577], ["Si", 0.6667, 0.6667, 0.4577], ["Si", 0.8333, 0.0, 0.4577], ["Si", 0.6667, 0.1667, 0.4577], ["Si", 0.8333, 0.5, 0.4577], ["Si", 0.0, 0.8333, 0.4577], ["Si", 0.0, 0.3333, 0.4577], ["C", 1.0, 0.5, 0.4434], ["C", 0.1667, 0.8333, 0.4434], ["C", 0.0, 0.0, 0.4434], ["C", 0.1667, 0.3333, 0.4434], ["C", 0.3333, 0.6667, 0.4434], ["C", 0.3333, 0.1667, 0.4434], ["C", 0.5, 0.5, 0.4434], ["C", 0.6667, 0.8333, 0.4434], ["C", 0.5, 1.0, 0.4434], ["C", 0.6667, 0.3333, 0.4434], ["C", 0.8333, 0.6667, 0.4434], ["C", 0.8333, 0.1667, 0.4434], ["Si", 1.0, 0.5, 0.3997], ["Si", 0.1667, 0.8333, 0.3997], ["Si", 0.0, 0.0, 0.3997], ["Si", 0.1667, 0.3333, 0.3997], ["Si", 0.3333, 0.6667, 0.3997], ["Si", 0.3333, 0.1667, 0.3997], ["Si", 0.5, 0.5, 0.3997], ["Si", 0.6667, 0.8333, 0.3997], ["Si", 0.5, 1.0, 0.3997], ["Si", 0.6667, 0.3333, 0.3997], ["Si", 0.8333, 0.6667, 0.3997], ["Si", 0.8333, 0.1667, 0.3997], ["C", 0.1667, 0.6667, 0.3851], ["C", 0.3333, 0.0, 0.3851], ["C", 0.1667, 0.1667, 0.3851], ["C", 0.3333, 0.5, 0.3851], ["C", 0.5, 0.8333, 0.3851], ["C", 0.5, 0.3333, 0.3851], ["C", 0.6667, 0.6667, 0.3851], ["C", 0.8333, 0.0, 0.3851], ["C", 0.6667, 0.1667, 0.3851], ["C", 0.8333, 0.5, 0.3851], ["C", 0.0, 0.8333, 0.3851], ["C", 0.0, 0.3333, 0.3851], ["H", 0.1667, 0.6667, 0.3605], ["H", 0.3333, 0.0, 0.3605], ["H", 0.1667, 0.1667, 0.3605], ["H", 0.3333, 0.5, 0.3605], ["H", 0.5, 0.8333, 0.3605], ["H", 0.5, 0.3333, 0.3605], ["H", 0.6667, 0.6667, 0.3605], ["H", 0.8333, 0.0, 0.3605], ["H", 0.6667, 0.1667, 0.3605], ["H", 0.8333, 0.5, 0.3605], ["H", 0.0, 0.8333, 0.3605], ["H", 0.0, 0.3333, 0.3605], ["Si", 0.0035, 0.4988, 0.9991], ["Si", 0.1634, 0.8316, 0.001], ["Si", 0.0022, 0.0046, 0.9983], ["Si", 0.1699, 0.3343, 0.0006], ["Si", 0.3347, 0.6669, 0.9996], ["Si", 0.3343, 0.1646, 0.001], ["Si", 0.5015, 0.5007, 0.9998], ["Si", 0.672, 0.836, 0.9984], ["Si", 0.5012, 0.0015, 0.0004], ["Si", 0.6678, 0.3343, 0.0003], ["Si", 0.8362, 0.6691, 0.9984], ["Si", 0.8348, 0.1675, 0.9996], ["C", 0.1667, 0.6662, 0.0142], ["C", 0.3323, 0.9976, 0.0151], ["C", 0.1682, 0.167, 0.0144], ["C", 0.3355, 0.5012, 0.0146], ["C", 0.5031, 0.8341, 0.0133], ["C", 0.501, 0.333, 0.0144], ["C", 0.6695, 0.6678, 0.0136], ["C", 0.8362, 0.0022, 0.0139], ["C", 0.6682, 0.1683, 0.0145], ["C", 0.8368, 0.502, 0.0134], ["C", 0.9989, 0.8359, 0.0138], ["C", 0.0024, 0.3339, 0.0144], ["Si", 0.1664, 0.6662, 0.0579], ["Si", 0.333, 0.9994, 0.0583], ["Si", 0.1664, 0.1664, 0.058], ["Si", 0.3338, 0.5003, 0.058], ["Si", 0.5008, 0.8333, 0.0574], ["Si", 0.5003, 0.3333, 0.058], ["Si", 0.6674, 0.6671, 0.0575], ["Si", 0.834, 0.0003, 0.0576], ["Si", 0.667, 0.167, 0.058], ["Si", 0.8342, 0.5006, 0.0576], ["Si", 0.9992, 0.8339, 0.0577], ["Si", 0.0003, 0.3335, 0.0579], ["C", 0.1667, 0.5, 0.0724], ["C", 0.3333, 0.8333, 0.0724], ["C", 0.1667, 1.0, 0.0724], ["C", 0.3333, 0.3333, 0.0724], ["C", 0.5, 0.6667, 0.0724], ["C", 0.5, 0.1667, 0.0724], ["C", 0.6667, 0.5, 0.0724], ["C", 0.8333, 0.8333, 0.0724], ["C", 0.6667, 1.0, 0.0724], ["C", 0.8333, 0.3333, 0.0724], ["C", 0.0, 0.6667, 0.0724], ["C", 0.0, 0.1667, 0.0724], ["Si", 0.1667, 0.5, 0.1161], ["Si", 0.3333, 0.8333, 0.1161], ["Si", 0.1667, 1.0, 0.1161], ["Si", 0.3333, 0.3333, 0.1161], ["Si", 0.5, 0.6667, 0.1161], ["Si", 0.5, 0.1667, 0.1161], ["Si", 0.6667, 0.5, 0.1161], ["Si", 0.8333, 0.8333, 0.1161], ["Si", 0.6667, 1.0, 0.1161], ["Si", 0.8333, 0.3333, 0.1161], ["Si", 0.0, 0.6667, 0.1161], ["Si", 0.0, 0.1667, 0.1161], ["C", 0.1667, 0.6667, 0.1307], ["C", 0.3333, 0.0, 0.1307], ["C", 0.1667, 0.1667, 0.1307], ["C", 0.3333, 0.5, 0.1307], ["C", 0.5, 0.8333, 0.1307], ["C", 0.5, 0.3333, 0.1307], ["C", 0.6667, 0.6667, 0.1307], ["C", 0.8333, 0.0, 0.1307], ["C", 0.6667, 0.1667, 0.1307], ["C", 0.8333, 0.5, 0.1307], ["C", 0.0, 0.8333, 0.1307], ["C", 0.0, 0.3333, 0.1307], ["Si", 0.1667, 0.6667, 0.1742], ["Si", 0.3333, 0.0, 0.1742], ["Si", 0.1667, 0.1667, 0.1742], ["Si", 0.3333, 0.5, 0.1742], ["Si", 0.5, 0.8333, 0.1742], ["Si", 0.5, 0.3333, 0.1742], ["Si", 0.6667, 0.6667, 0.1742], ["Si", 0.8333, 0.0, 0.1742], ["Si", 0.6667, 0.1667, 0.1742], ["Si", 0.8333, 0.5, 0.1742], ["Si", 0.0, 0.8333, 0.1742], ["Si", 0.0, 0.3333, 0.1742], ["C", 1.0, 0.5, 0.1886], ["C", 0.1667, 0.8333, 0.1886], ["C", 0.0, 0.0, 0.1886], ["C", 0.1667, 0.3333, 0.1886], ["C", 0.3333, 0.6667, 0.1886], ["C", 0.3333, 0.1667, 0.1886], ["C", 0.5, 0.5, 0.1886], ["C", 0.6667, 0.8333, 0.1886], ["C", 0.5, 1.0, 0.1886], ["C", 0.6667, 0.3333, 0.1886], ["C", 0.8333, 0.6667, 0.1886], ["C", 0.8333, 0.1667, 0.1886], ["Si", 1.0, 0.5, 0.2322], ["Si", 0.1667, 0.8333, 0.2322], ["Si", 0.0, 0.0, 0.2322], ["Si", 0.1667, 0.3333, 0.2322], ["Si", 0.3333, 0.6667, 0.2322], ["Si", 0.3333, 0.1667, 0.2322], ["Si", 0.5, 0.5, 0.2322], ["Si", 0.6667, 0.8333, 0.2322], ["Si", 0.5, 1.0, 0.2322], ["Si", 0.6667, 0.3333, 0.2322], ["Si", 0.8333, 0.6667, 0.2322], ["Si", 0.8333, 0.1667, 0.2322], ["C", 0.1667, 0.6667, 0.2468], ["C", 0.3333, 0.0, 0.2468], ["C", 0.1667, 0.1667, 0.2468], ["C", 0.3333, 0.5, 0.2468], ["C", 0.5, 0.8333, 0.2468], ["C", 0.5, 0.3333, 0.2468], ["C", 0.6667, 0.6667, 0.2468], ["C", 0.8333, 0.0, 0.2468], ["C", 0.6667, 0.1667, 0.2468], ["C", 0.8333, 0.5, 0.2468], ["C", 0.0, 0.8333, 0.2468], ["C", 0.0, 0.3333, 0.2468], ["H", 0.1667, 0.6667, 0.2715], ["H", 0.3333, 0.0, 0.2715], ["H", 0.1667, 0.1667, 0.2715], ["H", 0.3333, 0.5, 0.2715], ["H", 0.5, 0.8333, 0.2715], ["H", 0.5, 0.3333, 0.2715], ["H", 0.6667, 0.6667, 0.2715], ["H", 0.8333, 0.0, 0.2715], ["H", 0.6667, 0.1667, 0.2715], ["H", 0.8333, 0.5, 0.2715], ["H", 0.0, 0.8333, 0.2715], ["H", 0.0, 0.3333, 0.2715], ["O", 0.9348, 0.499, 0.7235], ["Zr", 0.186, 0.8153, 0.8157], ["O", 0.3386, 0.6603, 0.6701], ["Zr", 0.5096, 0.3264, 0.7018], ["O", 0.2999, 0.5087, 0.7852], ["Ga", 0.3457, 0.5294, 0.6973], ["O", 0.6779, 0.6703, 0.907], ["O", 0.7553, 0.9317, 0.7241], ["O", 0.6774, 0.3442, 0.9618], ["O", 0.9856, 0.458, 0.7776], ["O", 0.6634, 0.4681, 0.7284], ["O", 0.8926, 0.7542, 0.7218], ["Zr", 0.7715, 0.4043, 0.7584], ["O", 0.7062, 0.6099, 0.8436], ["O", 0.3176, 0.1604, 0.6713], ["O", 0.3209, 0.653, 0.9624], ["Zr", 0.3181, 0.7648, 0.8761], ["Zr", 0.3088, 0.952, 0.7029], ["O", 0.4158, 0.4685, 0.847], ["O", 0.3774, 0.0064, 0.7988], ["O", 0.1523, 0.8269, 0.9627], ["O", 0.0422, 0.7812, 0.7817], ["O", 0.0108, 0.0187, 0.9596], ["O", 0.1933, 0.5099, 0.7243], ["O", 0.1857, 0.1496, 0.859], ["Zr", 0.5775, 0.44, 0.8114], ["O", 0.3614, 0.6174, 0.897], ["O", 0.4232, 0.3357, 0.7816], ["Ga", 0.9982, 0.6989, 0.9302], ["O", 0.6683, 0.8915, 0.8924], ["O", 0.5042, 0.5102, 0.6718], ["O", 0.1636, 0.0126, 0.7239], ["O", 0.6681, 0.8362, 0.6696], ["O", 0.4578, 0.9041, 0.7266], ["Ga", 0.9538, 0.3613, 0.8148], ["O", 0.645, 0.3256, 0.6693], ["O", 0.7511, 0.2345, 0.9036], ["O", 0.1768, 0.3316, 0.9624], ["Zr", 0.7073, 0.7257, 0.7032], ["O", 0.8508, 0.5139, 0.9134], ["Ga", 0.5291, 0.1429, 0.8231], ["Zr", 0.8193, 0.8832, 0.9237], ["O", 0.8276, 0.6621, 0.6697], ["O", 0.4513, 0.9552, 0.9006], ["O", 0.5029, 0.3532, 0.9025], ["O", 0.003, 0.5092, 0.6692], ["Zr", 0.2149, 0.5049, 0.9296], ["O", 0.4907, 0.0084, 0.9632], ["Zr", 0.6647, 0.0406, 0.703], ["Zr", 0.0723, 0.2438, 0.8768], ["Zr", 0.8833, 0.1005, 0.7572], ["O", 0.2357, 0.0607, 0.9106], ["O", 0.5066, 0.4959, 0.9624], ["Zr", 0.479, 0.6959, 0.7696], ["O", 0.8592, 0.161, 0.8013], ["O", 0.1019, 0.1872, 0.7566], ["O", 0.3254, 0.1499, 0.963], ["Ga", 0.1329, 0.611, 0.7514], ["O", 0.641, 0.2737, 0.7926], ["O", 0.8341, 0.175, 0.9622], ["O", 0.1523, 0.7593, 0.724], ["O", 0.7405, 0.1782, 0.7394], ["Ga", 0.2881, 0.5323, 0.8292], ["O", 0.0046, 0.4877, 0.9601], ["O", 0.9394, 0.0762, 0.8997], ["O", 0.6051, 0.6516, 0.7918], ["O", 0.4609, 0.145, 0.7225], ["O", 0.1792, 0.6448, 0.8379], ["Ga", 0.4457, 0.9486, 0.7667], ["O", 0.0421, 0.4097, 0.898], ["Ga", 0.0211, 0.8816, 0.75], ["O", 0.7968, 0.1566, 0.6682], ["O", 0.4448, 0.7284, 0.8405], ["Ga", 0.1855, 0.1712, 0.9395], ["Ga", 0.3755, 0.2945, 0.8708], ["O", 0.2681, 0.9177, 0.8567], ["Zr", 0.6389, 0.4899, 0.9304], ["O", 0.1742, 0.3472, 0.6703], ["Ga", 0.1201, 0.9535, 0.8746], ["Ga", 0.279, 0.3438, 0.7634], ["Zr", 0.5953, 0.6933, 0.8651], ["Ga", 0.6434, 0.049, 0.8893], ["O", 0.8455, 0.3937, 0.8421], ["O", 0.7783, 0.5538, 0.7885], ["O", 0.0192, 0.8412, 0.838], ["Zr", 0.1303, 0.1667, 0.7024], ["O", 0.4965, 0.2694, 0.8435], ["O", 0.4861, 0.995, 0.6701], ["O", 0.149, 0.8264, 0.6689], ["O", 0.7542, 0.8666, 0.8352], ["O", 0.6944, 0.8465, 0.9612], ["O", 0.8947, 0.9198, 0.7747], ["Ga", 0.0177, 0.4008, 0.7019], ["Zr", 0.8437, 0.758, 0.8095], ["O", 0.5097, 0.6464, 0.7257], ["O", 0.9713, 0.2156, 0.7133], ["Ga", 0.877, 0.412, 0.8821], ["O", 0.6181, 0.0598, 0.8455], ["O", 0.1778, 0.7303, 0.9117], ["Zr", 0.3266, 0.9652, 0.9351], ["O", 0.2939, 0.7473, 0.7766], ["O", 0.1073, 0.361, 0.835], ["O", 0.0054, 0.0213, 0.6697], ["O", 0.328, 0.3516, 0.7189], ["Ga", 0.7056, 0.9915, 0.8189], ["O", 0.2309, 0.3212, 0.9083], ["Ga", 0.8261, 0.3227, 0.9428], ["O", 0.9752, 0.8329, 0.9051], ["O", 0.8431, 0.6723, 0.9598], ["O", 0.596, 0.92, 0.7825], ["Ga", 0.9837, 0.6666, 0.6965]]}, "structure_after_r2scan": {"lattice_angstrom": [[9.228, 5.328, 0.0], [-9.228, 5.328, 0.0], [0.0, 0.0, 43.367]], "sites_fractional": [["Si", 0.9995, 0.5009, 0.6312], ["Si", 0.161, 0.8311, 0.6312], ["Si", 0.9979, 0.0027, 0.6323], ["Si", 0.1664, 0.336, 0.632], ["Si", 0.3337, 0.6661, 0.633], ["Si", 0.3282, 0.1658, 0.6326], ["Si", 0.499, 0.5015, 0.6326], ["Si", 0.6653, 0.8353, 0.6315], ["Si", 0.4963, 0.9993, 0.6318], ["Si", 0.6625, 0.3316, 0.632], ["Si", 0.8309, 0.6655, 0.6315], ["Si", 0.8262, 0.1654, 0.6316], ["C", 0.1667, 0.6671, 0.6175], ["C", 0.3295, 0.9996, 0.6181], ["C", 0.1648, 0.1684, 0.6177], ["C", 0.3331, 0.5004, 0.6176], ["C", 0.4983, 0.8339, 0.6177], ["C", 0.4961, 0.3334, 0.6181], ["C", 0.6649, 0.6671, 0.6179], ["C", 0.8315, 0.0011, 0.6174], ["C", 0.6617, 0.1659, 0.6169], ["C", 0.8314, 0.4991, 0.6176], ["C", 0.9964, 0.834, 0.6176], ["C", 0.9974, 0.3325, 0.6182], ["Si", 0.1671, 0.6668, 0.574], ["Si", 0.3327, 0.0001, 0.5741], ["Si", 0.1666, 0.1671, 0.5741], ["Si", 0.3335, 0.5, 0.5741], ["Si", 0.4996, 0.8334, 0.5741], ["Si", 0.4988, 0.3332, 0.5743], ["Si", 0.6662, 0.6665, 0.574], ["Si", 0.8331, 0.0001, 0.574], ["Si", 0.6655, 0.1663, 0.5738], ["Si", 0.833, 0.4997, 0.574], ["Si", 0.9992, 0.8335, 0.574], ["Si", 0.9995, 0.333, 0.5741], ["C", 0.1667, 0.5, 0.5595], ["C", 0.3333, 0.8333, 0.5595], ["C", 0.1667, 1.0, 0.5595], ["C", 0.3333, 0.3333, 0.5595], ["C", 0.5, 0.6667, 0.5595], ["C", 0.5, 0.1667, 0.5595], ["C", 0.6667, 0.5, 0.5595], ["C", 0.8333, 0.8333, 0.5595], ["C", 0.6667, 1.0, 0.5595], ["C", 0.8333, 0.3333, 0.5595], ["C", 0.0, 0.6667, 0.5595], ["C", 0.0, 0.1667, 0.5595], ["Si", 0.1667, 0.5, 0.5158], ["Si", 0.3333, 0.8333, 0.5158], ["Si", 0.1667, 1.0, 0.5158], ["Si", 0.3333, 0.3333, 0.5158], ["Si", 0.5, 0.6667, 0.5158], ["Si", 0.5, 0.1667, 0.5158], ["Si", 0.6667, 0.5, 0.5158], ["Si", 0.8333, 0.8333, 0.5158], ["Si", 0.6667, 1.0, 0.5158], ["Si", 0.8333, 0.3333, 0.5158], ["Si", 0.0, 0.6667, 0.5158], ["Si", 0.0, 0.1667, 0.5158], ["C", 0.1667, 0.6667, 0.5013], ["C", 0.3333, 0.0, 0.5013], ["C", 0.1667, 0.1667, 0.5013], ["C", 0.3333, 0.5, 0.5013], ["C", 0.5, 0.8333, 0.5013], ["C", 0.5, 0.3333, 0.5013], ["C", 0.6667, 0.6667, 0.5013], ["C", 0.8333, 0.0, 0.5013], ["C", 0.6667, 0.1667, 0.5013], ["C", 0.8333, 0.5, 0.5013], ["C", 0.0, 0.8333, 0.5013], ["C", 0.0, 0.3333, 0.5013], ["Si", 0.1667, 0.6667, 0.4577], ["Si", 0.3333, 0.0, 0.4577], ["Si", 0.1667, 0.1667, 0.4577], ["Si", 0.3333, 0.5, 0.4577], ["Si", 0.5, 0.8333, 0.4577], ["Si", 0.5, 0.3333, 0.4577], ["Si", 0.6667, 0.6667, 0.4577], ["Si", 0.8333, 0.0, 0.4577], ["Si", 0.6667, 0.1667, 0.4577], ["Si", 0.8333, 0.5, 0.4577], ["Si", 0.0, 0.8333, 0.4577], ["Si", 0.0, 0.3333, 0.4577], ["C", 1.0, 0.5, 0.4434], ["C", 0.1667, 0.8333, 0.4434], ["C", 0.0, 0.0, 0.4434], ["C", 0.1667, 0.3333, 0.4434], ["C", 0.3333, 0.6667, 0.4434], ["C", 0.3333, 0.1667, 0.4434], ["C", 0.5, 0.5, 0.4434], ["C", 0.6667, 0.8333, 0.4434], ["C", 0.5, 1.0, 0.4434], ["C", 0.6667, 0.3333, 0.4434], ["C", 0.8333, 0.6667, 0.4434], ["C", 0.8333, 0.1667, 0.4434], ["Si", 1.0, 0.5, 0.3997], ["Si", 0.1667, 0.8333, 0.3997], ["Si", 0.0, 0.0, 0.3997], ["Si", 0.1667, 0.3333, 0.3997], ["Si", 0.3333, 0.6667, 0.3997], ["Si", 0.3333, 0.1667, 0.3997], ["Si", 0.5, 0.5, 0.3997], ["Si", 0.6667, 0.8333, 0.3997], ["Si", 0.5, 1.0, 0.3997], ["Si", 0.6667, 0.3333, 0.3997], ["Si", 0.8333, 0.6667, 0.3997], ["Si", 0.8333, 0.1667, 0.3997], ["C", 0.1667, 0.6667, 0.3851], ["C", 0.3333, 0.0, 0.3851], ["C", 0.1667, 0.1667, 0.3851], ["C", 0.3333, 0.5, 0.3851], ["C", 0.5, 0.8333, 0.3851], ["C", 0.5, 0.3333, 0.3851], ["C", 0.6667, 0.6667, 0.3851], ["C", 0.8333, 0.0, 0.3851], ["C", 0.6667, 0.1667, 0.3851], ["C", 0.8333, 0.5, 0.3851], ["C", 0.0, 0.8333, 0.3851], ["C", 0.0, 0.3333, 0.3851], ["H", 0.1667, 0.6667, 0.3605], ["H", 0.3333, 0.0, 0.3605], ["H", 0.1667, 0.1667, 0.3605], ["H", 0.3333, 0.5, 0.3605], ["H", 0.5, 0.8333, 0.3605], ["H", 0.5, 0.3333, 0.3605], ["H", 0.6667, 0.6667, 0.3605], ["H", 0.8333, 0.0, 0.3605], ["H", 0.6667, 0.1667, 0.3605], ["H", 0.8333, 0.5, 0.3605], ["H", 0.0, 0.8333, 0.3605], ["H", 0.0, 0.3333, 0.3605], ["Si", 0.0036, 0.498, 0.9996], ["Si", 0.1647, 0.8302, 0.001], ["Si", 0.0026, 0.0029, 0.9985], ["Si", 0.17, 0.3331, 0.0009], ["Si", 0.3349, 0.6649, 0.9998], ["Si", 0.335, 0.1637, 0.0012], ["Si", 0.5019, 0.4992, 0.0], ["Si", 0.6728, 0.8346, 0.9984], ["Si", 0.5021, 0.0007, 0.0007], ["Si", 0.6682, 0.3327, 0.0007], ["Si", 0.8362, 0.6669, 0.9986], ["Si", 0.8353, 0.1667, 0.9998], ["C", 0.1675, 0.6653, 0.0143], ["C", 0.3329, 0.9967, 0.0152], ["C", 0.1686, 0.1659, 0.0145], ["C", 0.336, 0.4998, 0.0147], ["C", 0.5036, 0.8328, 0.0132], ["C", 0.5014, 0.3319, 0.0145], ["C", 0.6697, 0.6665, 0.0136], ["C", 0.8366, 0.0012, 0.0138], ["C", 0.6686, 0.167, 0.0148], ["C", 0.8368, 0.5007, 0.0137], ["C", 0.9998, 0.8343, 0.0136], ["C", 0.0027, 0.333, 0.0145], ["Si", 0.1665, 0.666, 0.058], ["Si", 0.3329, 0.9991, 0.0583], ["Si", 0.1664, 0.1662, 0.058], ["Si", 0.3339, 0.5001, 0.058], ["Si", 0.5009, 0.833, 0.0574], ["Si", 0.5002, 0.333, 0.0581], ["Si", 0.6674, 0.6669, 0.0575], ["Si", 0.834, 0.0002, 0.0575], ["Si", 0.667, 0.1667, 0.0581], ["Si", 0.8341, 0.5004, 0.0577], ["Si", 0.9993, 0.8336, 0.0576], ["Si", 0.0004, 0.3334, 0.058], ["C", 0.1667, 0.5, 0.0724], ["C", 0.3333, 0.8333, 0.0724], ["C", 0.1667, 1.0, 0.0724], ["C", 0.3333, 0.3333, 0.0724], ["C", 0.5, 0.6667, 0.0724], ["C", 0.5, 0.1667, 0.0724], ["C", 0.6667, 0.5, 0.0724], ["C", 0.8333, 0.8333, 0.0724], ["C", 0.6667, 1.0, 0.0724], ["C", 0.8333, 0.3333, 0.0724], ["C", 0.0, 0.6667, 0.0724], ["C", 0.0, 0.1667, 0.0724], ["Si", 0.1667, 0.5, 0.1161], ["Si", 0.3333, 0.8333, 0.1161], ["Si", 0.1667, 1.0, 0.1161], ["Si", 0.3333, 0.3333, 0.1161], ["Si", 0.5, 0.6667, 0.1161], ["Si", 0.5, 0.1667, 0.1161], ["Si", 0.6667, 0.5, 0.1161], ["Si", 0.8333, 0.8333, 0.1161], ["Si", 0.6667, 1.0, 0.1161], ["Si", 0.8333, 0.3333, 0.1161], ["Si", 0.0, 0.6667, 0.1161], ["Si", 0.0, 0.1667, 0.1161], ["C", 0.1667, 0.6667, 0.1307], ["C", 0.3333, 0.0, 0.1307], ["C", 0.1667, 0.1667, 0.1307], ["C", 0.3333, 0.5, 0.1307], ["C", 0.5, 0.8333, 0.1307], ["C", 0.5, 0.3333, 0.1307], ["C", 0.6667, 0.6667, 0.1307], ["C", 0.8333, 0.0, 0.1307], ["C", 0.6667, 0.1667, 0.1307], ["C", 0.8333, 0.5, 0.1307], ["C", 0.0, 0.8333, 0.1307], ["C", 0.0, 0.3333, 0.1307], ["Si", 0.1667, 0.6667, 0.1742], ["Si", 0.3333, 0.0, 0.1742], ["Si", 0.1667, 0.1667, 0.1742], ["Si", 0.3333, 0.5, 0.1742], ["Si", 0.5, 0.8333, 0.1742], ["Si", 0.5, 0.3333, 0.1742], ["Si", 0.6667, 0.6667, 0.1742], ["Si", 0.8333, 0.0, 0.1742], ["Si", 0.6667, 0.1667, 0.1742], ["Si", 0.8333, 0.5, 0.1742], ["Si", 0.0, 0.8333, 0.1742], ["Si", 0.0, 0.3333, 0.1742], ["C", 1.0, 0.5, 0.1886], ["C", 0.1667, 0.8333, 0.1886], ["C", 0.0, 0.0, 0.1886], ["C", 0.1667, 0.3333, 0.1886], ["C", 0.3333, 0.6667, 0.1886], ["C", 0.3333, 0.1667, 0.1886], ["C", 0.5, 0.5, 0.1886], ["C", 0.6667, 0.8333, 0.1886], ["C", 0.5, 1.0, 0.1886], ["C", 0.6667, 0.3333, 0.1886], ["C", 0.8333, 0.6667, 0.1886], ["C", 0.8333, 0.1667, 0.1886], ["Si", 1.0, 0.5, 0.2322], ["Si", 0.1667, 0.8333, 0.2322], ["Si", 0.0, 0.0, 0.2322], ["Si", 0.1667, 0.3333, 0.2322], ["Si", 0.3333, 0.6667, 0.2322], ["Si", 0.3333, 0.1667, 0.2322], ["Si", 0.5, 0.5, 0.2322], ["Si", 0.6667, 0.8333, 0.2322], ["Si", 0.5, 1.0, 0.2322], ["Si", 0.6667, 0.3333, 0.2322], ["Si", 0.8333, 0.6667, 0.2322], ["Si", 0.8333, 0.1667, 0.2322], ["C", 0.1667, 0.6667, 0.2468], ["C", 0.3333, 0.0, 0.2468], ["C", 0.1667, 0.1667, 0.2468], ["C", 0.3333, 0.5, 0.2468], ["C", 0.5, 0.8333, 0.2468], ["C", 0.5, 0.3333, 0.2468], ["C", 0.6667, 0.6667, 0.2468], ["C", 0.8333, 0.0, 0.2468], ["C", 0.6667, 0.1667, 0.2468], ["C", 0.8333, 0.5, 0.2468], ["C", 0.0, 0.8333, 0.2468], ["C", 0.0, 0.3333, 0.2468], ["H", 0.1667, 0.6667, 0.2715], ["H", 0.3333, 0.0, 0.2715], ["H", 0.1667, 0.1667, 0.2715], ["H", 0.3333, 0.5, 0.2715], ["H", 0.5, 0.8333, 0.2715], ["H", 0.5, 0.3333, 0.2715], ["H", 0.6667, 0.6667, 0.2715], ["H", 0.8333, 0.0, 0.2715], ["H", 0.6667, 0.1667, 0.2715], ["H", 0.8333, 0.5, 0.2715], ["H", 0.0, 0.8333, 0.2715], ["H", 0.0, 0.3333, 0.2715], ["O", 0.9431, 0.4977, 0.724], ["Zr", 0.1881, 0.8081, 0.8165], ["O", 0.3411, 0.66, 0.6702], ["Zr", 0.5132, 0.3257, 0.7014], ["O", 0.3036, 0.4989, 0.7854], ["Ga", 0.3515, 0.5294, 0.6969], ["O", 0.6815, 0.6608, 0.9068], ["O", 0.7615, 0.9311, 0.7238], ["O", 0.6769, 0.3406, 0.9622], ["O", 0.9904, 0.4491, 0.7777], ["O", 0.6665, 0.455, 0.7294], ["O", 0.8952, 0.7492, 0.7221], ["Zr", 0.776, 0.393, 0.758], ["O", 0.7111, 0.6011, 0.8435], ["O", 0.3182, 0.1614, 0.6713], ["O", 0.3209, 0.6492, 0.9626], ["Zr", 0.3175, 0.7511, 0.8766], ["Zr", 0.3121, 0.9495, 0.7028], ["O", 0.4201, 0.4584, 0.8473], ["O", 0.3816, 0.9962, 0.7999], ["O", 0.156, 0.8233, 0.9625], ["O", 0.0464, 0.7765, 0.782], ["O", 0.0118, 0.0148, 0.9598], ["O", 0.1999, 0.5101, 0.7238], ["O", 0.189, 0.141, 0.8595], ["Zr", 0.5835, 0.4304, 0.8116], ["O", 0.3615, 0.6058, 0.8976], ["O", 0.4251, 0.3254, 0.7828], ["Ga", 1.0, 0.6843, 0.9311], ["O", 0.6693, 0.8798, 0.8928], ["O", 0.5042, 0.5078, 0.6718], ["O", 0.1658, 0.0093, 0.7238], ["O", 0.6687, 0.8392, 0.6696], ["O", 0.4614, 0.9048, 0.7268], ["Ga", 0.959, 0.3538, 0.8148], ["O", 0.6487, 0.3258, 0.6692], ["O", 0.7452, 0.2218, 0.9039], ["O", 0.176, 0.3292, 0.9628], ["Zr", 0.7151, 0.7317, 0.7026], ["O", 0.8476, 0.4985, 0.914], ["Ga", 0.5357, 0.1348, 0.8234], ["Zr", 0.8225, 0.8721, 0.9243], ["O", 0.8293, 0.6624, 0.6697], ["O", 0.4503, 0.9417, 0.9013], ["O", 0.501, 0.3433, 0.9032], ["O", 0.0046, 0.5093, 0.6694], ["Zr", 0.2135, 0.5007, 0.9303], ["O", 0.4926, 0.008, 0.9635], ["Zr", 0.667, 0.0375, 0.7023], ["Zr", 0.0737, 0.2341, 0.8773], ["Zr", 0.8892, 0.0967, 0.7571], ["O", 0.235, 0.0528, 0.9112], ["O", 0.5071, 0.4924, 0.9626], ["Zr", 0.4817, 0.6846, 0.7697], ["O", 0.861, 0.1525, 0.8013], ["O", 0.1053, 0.1778, 0.7579], ["O", 0.3268, 0.1479, 0.9632], ["Ga", 0.1347, 0.6056, 0.751], ["O", 0.6459, 0.2657, 0.793], ["O", 0.8355, 0.1752, 0.9624], ["O", 0.1566, 0.7588, 0.7246], ["O", 0.7446, 0.1735, 0.7391], ["Ga", 0.2925, 0.5215, 0.8292], ["O", 0.0035, 0.489, 0.9606], ["O", 0.9399, 0.0632, 0.8995], ["O", 0.6072, 0.6407, 0.7919], ["O", 0.4597, 0.1427, 0.7219], ["O", 0.1811, 0.6366, 0.838], ["Ga", 0.4451, 0.9356, 0.7674], ["O", 0.0361, 0.3938, 0.899], ["Ga", 0.0258, 0.8768, 0.7502], ["O", 0.8042, 0.1592, 0.6688], ["O", 0.4452, 0.716, 0.8413], ["Ga", 0.1864, 0.1665, 0.9399], ["Ga", 0.3794, 0.2843, 0.8704], ["O", 0.2664, 0.9054, 0.8581], ["Zr", 0.6367, 0.4812, 0.931], ["O", 0.1743, 0.3465, 0.6705], ["Ga", 0.1205, 0.944, 0.8752], ["Ga", 0.2832, 0.3335, 0.7635], ["Zr", 0.5998, 0.6841, 0.865], ["Ga", 0.6427, 0.0357, 0.8898], ["O", 0.8476, 0.3817, 0.8421], ["O", 0.7829, 0.5453, 0.7883], ["O", 0.0208, 0.8345, 0.8382], ["Zr", 0.1349, 0.1633, 0.7018], ["O", 0.5043, 0.261, 0.8443], ["O", 0.4893, 0.995, 0.6701], ["O", 0.1502, 0.8247, 0.6692], ["O", 0.7556, 0.8563, 0.835], ["O", 0.6971, 0.8427, 0.9612], ["O", 0.8958, 0.9123, 0.7744], ["Ga", 0.0254, 0.3993, 0.7009], ["Zr", 0.8468, 0.7493, 0.8089], ["O", 0.5174, 0.6456, 0.7253], ["O", 0.9827, 0.2183, 0.7146], ["Ga", 0.8736, 0.3969, 0.8822], ["O", 0.6215, 0.0489, 0.8458], ["O", 0.1745, 0.7057, 0.9122], ["Zr", 0.3304, 0.9624, 0.9355], ["O", 0.296, 0.7372, 0.7767], ["O", 0.1108, 0.3527, 0.8357], ["O", 0.0056, 0.0182, 0.6699], ["O", 0.3315, 0.3493, 0.7194], ["Ga", 0.7086, 0.982, 0.8187], ["O", 0.2296, 0.3134, 0.909], ["Ga", 0.8255, 0.32, 0.9426], ["O", 0.9788, 0.8198, 0.9059], ["O", 0.8429, 0.6672, 0.9598], ["O", 0.5959, 0.9075, 0.7828], ["Ga", 0.9876, 0.6643, 0.6964]]}, "definitions": "The barrier for holes is the channel's valence edge less the insulator's, and that for electrons is the insulator's conduction edge less the channel's. By our own rule, the glass's valence edge passes over one filled level for every 20 anions, which in oxides usually puts it 0.2 to 0.7 eV under the highest, and with nitrogen can put it further. Its conduction edge passes over up to as many empty levels that are spread over fewer than ten atoms.", "run_times": ["r²SCAN and HSE06 on the channel's crystal (8 atoms): 8 s on 16 vCPUs (Intel Xeon).", "melt, quench and vibrations of the glass with PET-MAD, 6 runs (110 atoms): 1,661 to 1,994 s each on 4 vCPUs (AMD EPYC).", "r²SCAN relaxation of the glass in the DFT code, 6 runs (110 atoms): 145 to 671 s each on 16 vCPUs (AMD EPYC, Intel Xeon).", "levels of the glass in the DFT code, once with HSE06 and twice with dielectric-dependent PBE0, 6 runs (110 atoms): 253 to 833 s each on 16 vCPUs (AMD EPYC, Intel Xeon).", "melt and quench of the insulator on the channel with PET-MAD, 10 runs (279 atoms): 617 to 3,251 s each on 16 vCPUs (AMD EPYC, Intel Xeon).", "r²SCAN relaxation of the stack in the DFT code, 10 runs (375 atoms): 192 to 665 s each on 16 vCPUs (AMD EPYC, Intel Xeon)."]}